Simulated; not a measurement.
{"title": "Co-reactant's ligand exchange, on α-cristobalite SiO₂(101) with 4.9 single silanols per nm²: first YCp₃ binds at O–H and loses Cp as CpH; and in this step H₂O replaces the grafted group's Cp with OH, releasing CpH", "sort": "co-reactant's ligand exchange", "process": "Steps of this sort occur in a co-reactant's half-cycle of atomic layer deposition. These molecules and this surface are one of many combinations that were calculated for comparison, and need not be a working process.", "equation": "O–Y(C₅H₅)₂* + H₂O → O–Y(C₅H₅)(OH)* + CpH", "notation": "A star marks what is bound to the surface. The atoms before a grafted atom count the surface's hydrogens that its ligands have taken, and it may be bonded to more. Cp is cyclopentadienyl.", "surface": "α-cristobalite SiO₂(101) with 4.9 single silanols per nm², carrying the product of O–H* + YCp₃ → O–Y(C₅H₅)₂* + CpH. Its Y atom is bonded to one O and one OH of the face's own", "molecules": ["YCp₃, tris(cyclopentadienyl)yttrium", "H₂O, water", "CpH, cyclopentadiene"], "series": [{"series": "on several surfaces: first YCp₃ binds at X–H and loses Cp as CpH; and in this step H₂O replaces the grafted group's Cp with OH, releasing CpH", "what_changes": "the surface", "here": "α-cristobalite SiO₂(101) with 4.9 single silanols per nm²"}, {"series": "on α-cristobalite SiO₂(101) with 4.9 single silanols per nm²: first M(C₅H₅)₃ binds at O–H and loses Cp as CpH; and in this step H₂O replaces the grafted group's Cp with OH, releasing CpH", "what_changes": "the central atom M", "here": "Y"}, {"series": "on α-cristobalite SiO₂(101) with 4.9 single silanols per nm²: first YL₃ binds at O–H and loses L as HL; and in this step H₂O replaces the grafted group's L with OH, releasing HL", "what_changes": "the ligand L", "here": "Cp"}, {"series": "on α-cristobalite SiO₂(101) with 4.9 single silanols per nm²: first YCp₃ binds at O–H and loses Cp as CpH; and in this step H₂O replaces the grafted group's Cp with OH, releasing CpH, with or without a helper, whose own adsorption counts in energies from the gas", "what_changes": "the helping molecule", "here": "none"}], "method": {"slab": "The slab was cut from the bulk crystal, with two sheets of tetrahedra. Its lowest layers are held at the bulk's places, and their cut bonds are capped with H. Its top was annealed with the learned potential PET-MAD-S 1.6, and r²SCAN+rVV10 then chose among several forms. The cell has r²SCAN+rVV10's own lattice constants. For this record DFT relaxed all but the 40 held atoms of the slab's 132 (YSi₃₂C₁₀H₂₅O₆₄), in a periodic cell of 12.86 by 12.86 Å at 99° (1.63 nm²) that is 25 Å high. Any DFT that went into making the slab beforehand, as for its lattice constants, was done in our DFT code, another plane-wave PAW code.", "dft": "Plane-wave PAW DFT in VASP 6.6.1, with a cutoff of 500 eV, the Γ point alone, Gaussian smearing of 0.01 eV and a dipole correction. Each gas is one molecule in a box, at the same cutoff. The PAW datasets are VASP's C_GW_new, H_GW, O_GW_new, Si and Y_sv, whose projectors are applied in real space on slabs. Structures were converged on r²SCAN+rVV10's own forces, to 0.03 eV/Å unless a doubt says otherwise, by our optimiser, in which a learned potential only chooses the next point. Each energy is then a single point from a fresh start, with its total moment held at a whole number. Where a closed shell on a slab had orbitals that polarise easily, or a narrow gap, a start with opposed moments was tried too, and a triplet if that won, if the gap was narrow or, in r²SCAN+rVV10, if one atom had filled and empty levels close together. A molecule with a small gap was tried at other total moments. Other methods began from r²SCAN+rVV10's moments, and on a slab kept an open shell's total. The lowest state is given, and that search can miss a lower one. The values in HSE06-D3(BJ), rev-vdW-DF2 and RPBE are such single points on r²SCAN+rVV10's structures, and not those methods' own minima or saddles. RPBE has no dispersion term, so can put a state that dispersion binds, as it does a large adsorbed molecule, far too high. Short launches in RPBE start each run, seed its spins, and print the charges of r²SCAN+rVV10's orbitals, which they then hold still. Their energies and forces, of which VASP can warn, aren't used.", "search": "Paths were searched with the potential PET-MAD (PET-MAD-S 1.6, learned from r²SCAN without spin), with D3(BJ) added. From 9 choices of reacting atoms it relaxed 197 poses with the bonds half made, tried to climb from 23 of them to saddles, and drove the bonds from 20 other starts, and found 30 paths, repeats included. The choices were of these sorts: at the grafted Y, with the molecule's hydrogen going straight to the C₅H₅; at the grafted Y, with the molecule's proton passed on by an OH bonded to one Si; at the grafted Y, with the molecule's proton passed on by an OH bonded to one Si and one Y. A second learned potential made 148 further searches for saddles and relaxed 200 poses of the adsorbed gas. The path that is given began as the second potential's proposal. 10 of the lowest paths were then tried in DFT. The record gives one that runs downhill from the gas if there is one, and otherwise the lowest, preferring those without side reactions. Each saddle has a negative curvature in DFT, and was followed down on both sides. A lower path, or another reaction altogether, may exist. Any barrier between the gas and the path's start wasn't searched for in DFT.", "clusters": "A value “on a cluster” is the slab's in HSE06-D3(BJ), plus the named method's less HSE06-D3(BJ)'s on C10H21O6Si3Y, which is cut from each structure around the reacting atoms, with H on its 8 cut bonds. A gas is its own cluster. Those runs are PySCF's, all-electron and scalar-relativistic (X2C), with density fitting and no counterpoise correction. The functionals are in x2c-TZVPPall with added diffuse functions, and the VV10 and rVV10 terms are evaluated on densities that were converged without them. Whatever the cluster leaves out, such as most of a molecule's binding by dispersion, stays the hybrid's. As a test of the cut, the change from r²SCAN+rVV10 to HSE06-D3(BJ) in the barrier differs by 0.05 eV between cluster and slab, or 5% of that value. In six other cases, ωB97M-V's values on a cluster lay a mean 0.07 eV (6%) from its values on the whole slab in our DFT code, mostly binding more, and 0.19 eV (25%) for one adsorption.", "zero_point_terms": "They are harmonic, from the vibrations of 17 atoms at and around the reacting bonds, with all the others held. Each is for r²SCAN+rVV10's own states, and needn't suit a method whose value is between others. DFT's are from central differences of 0.03 Å, which soften the turning of an X–H, so that a free H₂'s or HF's reads up to about 200i cm⁻¹. "}, "known_errors": ["This sort of step missed our check against measurements. Against 4 measured apparent activation energies, of silanes with silica's OH and of water with Al–CH₃, with zero-point terms added, r²SCAN+rVV10 was off by 0.27 eV on average (31% of their mean size), and too low in 2. On the same structures the error was 0.26 eV (30%) in HSE06-D3(BJ), 0.28 eV (33%) in rev-vdW-DF2, 0.48 eV (56%) in RPBE. Of 5 differences over 0.3 eV between those cases, r²SCAN+rVV10 had the right sign in 3, and was off by 0.45 eV (55%) on average. One reference was measured in supercritical CO₂, and one is our slope through two measured rates. No barrier of a metal precursor, or on a nitride, was checked. As a rough test of energies, one molecule's ligand exchanges in r²SCAN+rVV10 released this share of a whole cycle's measured heat, which includes the film's condensation: 72% for Al₂O₃. These checks, and any counts of repeated searches, are from calculations in our DFT code, another code. On our DFT code's structures for 81 cases, VASP's barriers and energies differed from that code's by a mean 0.016 eV in r²SCAN+rVV10 (1.4% of their mean size), by 0.009 eV or less in HSE06-D3(BJ) and RPBE (under 1%), and by 0.031 eV in rev-vdW-DF2 (3%). In the 38 quickest of 64 cases that were repeated whole, r²SCAN+rVV10's values differed by a median 0.013 eV (1%). But three of those searches ended with another path or site, and had values up to fourfold, or 1.5 eV, apart.", "In 97 random steps of this kind, searched with one potential, a second search with twice the tries found a path more than 0.1 eV lower, or one with no barrier, in 16, where barriers averaged 0.9 eV. Three slower ones hadn't ended, and neither search can find a mechanism that wasn't among its routes.", "In our DFT code, a finer k-mesh moved barriers and reaction energies by under 0.01 eV on average (under 1%), and by 0.17 eV at most.", "Energies are electronic ones, extrapolated to no smearing, with no zero-point, thermal or entropy terms and no spin–orbit coupling. They hold for this slab and coverage, and the slab's size wasn't varied for this case."], "doubts": ["Some of these results are doubtful; see the notes after them."], "reacting_bonds": {"site_and_mechanism": "at the grafted Y, with the molecule's proton passed on by an OH bonded to one Si and one Y", "bonds_to_form": ["Y112–O133", "H134–O105", "H102–C114"], "bonds_to_break": ["O133–H134", "O105–H102"], "bonds_free_to_break_or_stay": ["Y112–C113", "Y112–C114", "Y112–C115", "Y112–C116", "Y112–C117"]}, "outcome": "One saddle was found on the path. The path's largest rise is from the path's start to the products apart.", "values": [{"quantity": "barrier", "definition": "The energy of the saddle less that of the path's start.", "eV": {"r²SCAN+rVV10": 1.0, "HSE06-D3(BJ)": 1.1, "rev-vdW-DF2": 0.85, "RPBE": 0.97, "ωB97M-V on a cluster": 1.28}, "agreement": "The slab's 3 methods with dispersion span 0.25 eV, or 25% of r²SCAN+rVV10's value.", "zero_point_term_to_add_eV": {"r²SCAN+rVV10": -0.13}}, {"quantity": "saddle's energy from the gas", "definition": "The energy of the saddle less that of the reactants apart. It's negative where the saddle lies below the gas's level.", "eV": {"r²SCAN+rVV10": -0.04, "HSE06-D3(BJ)": 0.07, "rev-vdW-DF2": -0.08, "RPBE": 0.22, "ωB97M-V on a cluster": 0.26}, "agreement": "The slab's 3 methods with dispersion disagree on the sign, and span 0.15 eV. RPBE, without dispersion, has the opposite sign to r²SCAN+rVV10. ωB97M-V on a cluster has the opposite sign to r²SCAN+rVV10.", "zero_point_term_to_add_eV": {"r²SCAN+rVV10": -0.05}}, {"quantity": "reverse barrier", "definition": "The energy of the saddle less that of the path's end.", "eV": {"r²SCAN+rVV10": 0.29, "HSE06-D3(BJ)": 0.32, "rev-vdW-DF2": 0.25, "RPBE": 0.3, "ωB97M-V on a cluster": 0.49}, "agreement": "The slab's 3 methods with dispersion span 0.07 eV, or 24% of r²SCAN+rVV10's value.", "zero_point_term_to_add_eV": {"r²SCAN+rVV10": -0.09}}, {"quantity": "largest rise", "definition": "Each method's own largest rise from one state to a later one, between the reactants and the products, among the states that it calculated. In r²SCAN+rVV10 it's from the path's start to the products apart.", "eV": {"r²SCAN+rVV10": 1.87, "HSE06-D3(BJ)": 1.79, "rev-vdW-DF2": 1.66, "RPBE": 0.97, "ωB97M-V on a cluster": 1.86}, "agreement": "The slab's 3 methods with dispersion span 0.21 eV, or 11% of r²SCAN+rVV10's value.", "zero_point_term_to_add_eV": {"r²SCAN+rVV10": -0.08}}, {"quantity": "adsorption energy", "definition": "The energy of the path's start less that of the reactants apart. It's negative where the gas binds. The value includes a change of the surface's own, in which O105–Y112 parted. Only places near the reacting sites were searched.", "eV": {"r²SCAN+rVV10": -1.04, "HSE06-D3(BJ)": -1.03, "rev-vdW-DF2": -0.93, "RPBE": -0.75, "ωB97M-V on a cluster": -1.01}, "agreement": "The slab's 3 methods with dispersion agree on the sign, and span 0.11 eV, or 11% of r²SCAN+rVV10's value. RPBE, without dispersion, has the same sign as r²SCAN+rVV10.", "zero_point_term_to_add_eV": {"r²SCAN+rVV10": 0.08}}, {"quantity": "reaction energy", "definition": "The energy of the products apart less that of the reactants apart. It's negative where the step releases energy. The surface after was relaxed from this path's end, and may not be in its lowest form.", "eV": {"r²SCAN+rVV10": 0.83, "HSE06-D3(BJ)": 0.76, "rev-vdW-DF2": 0.73, "RPBE": 0.18, "ωB97M-V on a cluster": 0.84}, "agreement": "The slab's 3 methods with dispersion agree on the sign, and span 0.10 eV, or 12% of r²SCAN+rVV10's value. RPBE, without dispersion, has the same sign as r²SCAN+rVV10.", "zero_point_term_to_add_eV": {"r²SCAN+rVV10": 0.0}}, {"quantity": "reaction energy to the lowest product found", "definition": "The same equation's energy, to the lowest product of a separate search over sites and conformers, which a learned potential proposed and DFT relaxed. No path to that product was calculated. This case's series take this value. Its route or site, before it relaxed: at the grafted Y, with the molecule's proton passed on by an OH bonded to one Si. In it O106 is bonded to H134 and Si82; Y112 is bonded to O98, O133, O105, C127, C123, C126, C124 and C125; O133 is bonded to H135 and Y112; H134 is bonded to O106.", "eV": {"r²SCAN+rVV10": 0.0, "HSE06-D3(BJ)": -0.04, "rev-vdW-DF2": -0.1, "RPBE": -0.84}, "agreement": "The slab's 3 methods with dispersion span 0.10 eV."}, {"quantity": "reaction energy before anything leaves", "definition": "The energy of the path's end less that of the reactants apart.", "eV": {"r²SCAN+rVV10": -0.34, "HSE06-D3(BJ)": -0.25, "rev-vdW-DF2": -0.32, "RPBE": -0.08, "ωB97M-V on a cluster": -0.23}, "agreement": "The slab's 3 methods with dispersion agree on the sign, and span 0.09 eV, or 26% of r²SCAN+rVV10's value. RPBE, without dispersion, has the same sign as r²SCAN+rVV10.", "zero_point_term_to_add_eV": {"r²SCAN+rVV10": 0.04}}, {"quantity": "desorption energy of what leaves", "definition": "The energy of the products apart less that of the path's end. It includes the surface's relaxation afterwards, and no barrier to it was searched for.", "eV": {"r²SCAN+rVV10": 1.17, "HSE06-D3(BJ)": 1.01, "rev-vdW-DF2": 1.05, "RPBE": 0.26, "ωB97M-V on a cluster": 1.07}, "agreement": "The slab's 3 methods with dispersion agree on the sign, and span 0.16 eV, or 14% of r²SCAN+rVV10's value. RPBE, without dispersion, has the same sign as r²SCAN+rVV10.", "zero_point_term_to_add_eV": {"r²SCAN+rVV10": -0.04}}], "rate_constants": {"about": "log₁₀ of rates in s⁻¹ over one saddle at one site, by harmonic transition-state theory. Each takes its method's energies, and r²SCAN+rVV10's quantum vibrations of the atoms that the zero-point terms cover, with those under 50 cm⁻¹ raised to that. The spread is that of the methods with dispersion. It isn't the whole error, since tunnelling, other paths, anharmonic motion and the other atoms' entropy are left out. None is given where a barrier is too low for the theory, or from a molecule that the method binds by under 3kT. They haven't been checked against measurements, and aren't rates of growth or etching.", "tables": [{"of": "From the gas over the saddle. It's for a free site and an ideal gas at 1 Torr, and holds while adsorbed molecules mostly desorb again. None is given where they would mostly fill the site. The products lie above this saddle, so the whole step can be far slower.", "rates": [{"celsius": 200, "log10_per_second": {"r²SCAN+rVV10": null, "HSE06-D3(BJ)": null, "rev-vdW-DF2": 3.6, "RPBE": 0.4, "ωB97M-V on a cluster": null}}, {"celsius": 300, "log10_per_second": {"r²SCAN+rVV10": 3.0, "HSE06-D3(BJ)": 2.0, "rev-vdW-DF2": 3.3, "RPBE": 0.7, "ωB97M-V on a cluster": 0.3}, "spread_in_decades": 3.0}, {"celsius": 400, "log10_per_second": {"r²SCAN+rVV10": 2.9, "HSE06-D3(BJ)": 2.0, "rev-vdW-DF2": 3.1, "RPBE": 0.9, "ωB97M-V on a cluster": 0.6}, "spread_in_decades": 2.5}]}, {"of": "From the path's start over the saddle. The molecule can desorb instead, so this doesn't rank gases by how readily they react. The products lie above this saddle, so the whole step can be far slower.", "rates": [{"celsius": 100, "log10_per_second": {"r²SCAN+rVV10": 0.0, "HSE06-D3(BJ)": -1.4, "rev-vdW-DF2": 2.0, "RPBE": 0.4, "ωB97M-V on a cluster": -3.8}, "spread_in_decades": 5.8}, {"celsius": 200, "log10_per_second": {"r²SCAN+rVV10": 2.4, "HSE06-D3(BJ)": 1.3, "rev-vdW-DF2": 3.9, "RPBE": 2.7, "ωB97M-V on a cluster": -0.6}, "spread_in_decades": 4.5}, {"celsius": 300, "log10_per_second": {"r²SCAN+rVV10": 4.0, "HSE06-D3(BJ)": 3.0, "rev-vdW-DF2": 5.2, "RPBE": 4.2, "ωB97M-V on a cluster": 1.5}, "spread_in_decades": 3.7}, {"celsius": 400, "log10_per_second": {"r²SCAN+rVV10": 5.0, "HSE06-D3(BJ)": 4.2, "rev-vdW-DF2": 6.1, "RPBE": 5.2, "ωB97M-V on a cluster": 2.9}, "spread_in_decades": 3.2}]}, {"of": "Backwards from the path's end over the saddle. The molecule can desorb instead, so this doesn't rank gases by how readily they react.", "rates": [{"celsius": 100, "log10_per_second": {"r²SCAN+rVV10": 9.2, "HSE06-D3(BJ)": 8.8, "rev-vdW-DF2": 9.8, "RPBE": 9.0, "ωB97M-V on a cluster": 6.5}, "spread_in_decades": 3.3}, {"celsius": 200, "log10_per_second": {"r²SCAN+rVV10": 9.7, "HSE06-D3(BJ)": 9.4, "rev-vdW-DF2": 10.2, "RPBE": 9.6, "ωB97M-V on a cluster": 7.6}, "spread_in_decades": 2.6}, {"celsius": 300, "log10_per_second": {"r²SCAN+rVV10": 10.1, "HSE06-D3(BJ)": 9.8, "rev-vdW-DF2": 10.5, "RPBE": 10.0, "ωB97M-V on a cluster": 8.3}, "spread_in_decades": 2.2}, {"celsius": 400, "log10_per_second": {"r²SCAN+rVV10": 10.3, "HSE06-D3(BJ)": 10.1, "rev-vdW-DF2": 10.7, "RPBE": 10.2, "ωB97M-V on a cluster": 8.8}, "spread_in_decades": 1.9}]}]}, "notes": ["HSE06-D3(BJ)'s exact exchange is on VASP's coarser grid (PRECFOCK = Fast). "], "states": {"about": "All of these are r²SCAN+rVV10's, unless a key names another method. An atom's number is its place in the cell, and a bonded neighbour is any atom within about 1.3 times the sum of the covalent radii, which at a saddle can be a mere contact. Energies count from the surface before the step, with any arriving gas far away. An imaginary wavenumber is from DFT's curvature along a direction that the optimiser's model gave, so its size is roughly a lower limit. Stiff vibrations are the harmonic ones above 1300 cm⁻¹, of the atoms around the reacting bonds alone. A slab's gap and edges are those of the whole thin slab at its k-points, surface states and underside included, so they aren't the material's own. Where a molecule has no bound empty level, its LUMO is a state of its box. The dipole is the whole cell's, and is positive where its positive end is on top. Bader's charges are from VASP's smooth valence density, in basins that critic2 found, and in tests lay up to 0.23 e from those of our DFT code (about 6% of Si's, and 10% of H's). Bader's charges are left out where their basins were doubtful, and on a slab with covalent bonds between like atoms, where their signs can mislead. Hirshfeld's are on another scale, and are usually several times smaller. ", "in_order": [{"state": "the surface before the step", "is": "a minimum", "lengths_Å": {"H102–C114": 4.38, "O105–H102": 0.98, "Y112–C113": 2.64, "Y112–C114": 2.68, "Y112–C115": 2.69, "Y112–C116": 2.66, "Y112–C117": 2.63}, "bonded_neighbours_Å": {"H102": "O105 0.98", "O105": "H102 0.98, Si81 1.67, Y112 2.44", "Y112": "O98 2.21, O105 2.44, 10 C at 2.63 to 2.69", "C113": "H118 1.08, C117 1.41, C114 1.42, Y112 2.64", "C114": "H119 1.08, C115 1.41, C113 1.42, Y112 2.68", "C115": "H120 1.08, C116 1.41, C114 1.41, Y112 2.69", "C116": "H121 1.08, C115 1.41, C117 1.42, Y112 2.66", "C117": "H122 1.08, C113 1.41, C116 1.42, Y112 2.63"}, "hirshfeld_charges_e": {"H102": 0.15, "O105": -0.25, "C113": -0.1, "C114": -0.1, "C115": -0.09, "C116": -0.1, "C117": -0.1}, "gap_eV": {"r²SCAN+rVV10": 4.03, "HSE06-D3(BJ)": 4.67}, "band_edges_from_the_vacuum_eV": {"r²SCAN+rVV10": {"highest_filled": -5.62, "lowest_empty": -1.59}, "HSE06-D3(BJ)": {"highest_filled": -6.02, "lowest_empty": -1.36}}, "dipole_e_Å": -0.06}, {"state": "the arriving gas", "is": "a molecule of H₂O", "lengths_Å": {"O133–H134": 0.96}, "stiff_vibrations_per_cm": [1629, 3778, 3882], "bonded_neighbours_Å": {"O133": "H134 0.96, H135 0.96", "H134": "O133 0.96"}, "bader_charges_e": {"O133": -1.25, "H134": 0.62}, "hirshfeld_charges_e": {"O133": -0.31, "H134": 0.15}, "homo_lumo_gap_eV": {"r²SCAN+rVV10": 7.19, "HSE06-D3(BJ)": 7.95}}, {"state": "the path's start", "is": "a minimum", "energy_eV": -1.04, "lengths_Å": {"Y112–O133": 2.34, "H134–O105": 1.75, "H102–C114": 3.82, "O133–H134": 0.98, "O105–H102": 0.96, "Y112–C113": 2.66, "Y112–C114": 2.67, "Y112–C115": 2.67, "Y112–C116": 2.66, "Y112–C117": 2.66}, "bonded_neighbours_Å": {"H102": "O105 0.96", "O105": "H102 0.96, Si81 1.65", "Y112": "O98 2.18, O133 2.34, 10 C at 2.65 to 2.67", "C113": "H118 1.08, C117 1.41, C114 1.42, Y112 2.66", "C114": "H119 1.08, C115 1.41, C113 1.42, Y112 2.67", "C115": "H120 1.08, C114 1.41, C116 1.41, Y112 2.67", "C116": "H121 1.08, C117 1.41, C115 1.41, Y112 2.66", "C117": "H122 1.08, C113 1.41, C116 1.41, Y112 2.66", "O133": "H135 0.97, H134 0.98, Y112 2.34", "H134": "O133 0.98"}, "hirshfeld_charges_e": {"H102": 0.19, "O105": -0.24, "C113": -0.1, "C114": -0.1, "C115": -0.1, "C116": -0.1, "C117": -0.1, "O133": -0.25, "H134": 0.12}, "gap_eV": {"r²SCAN+rVV10": 4.16, "HSE06-D3(BJ)": 4.71}, "dipole_e_Å": 0.09, "other_bonds_since_the_reactants": "O105–Y112 parted"}, {"state": "the saddle", "is": "a saddle", "energy_eV": -0.04, "lengths_Å": {"Y112–O133": 2.21, "H134–O105": 1.43, "H102–C114": 1.26, "O133–H134": 1.05, "O105–H102": 1.42, "Y112–C113": 2.84, "Y112–C114": 2.93, "Y112–C115": 2.9, "Y112–C116": 2.77, "Y112–C117": 2.73}, "angles_deg": {"H134–O133–Y112": 102, "C113–Y112–O133": 110, "C114–Y112–O133": 81, "C115–Y112–O133": 75, "C116–Y112–O133": 98, "C117–Y112–O133": 122, "O133–H134–O105": 164, "H102–O105–H134": 90, "O105–H102–C114": 168, "Y112–C114–H102": 72}, "imaginary_wavenumber_per_cm": 557, "bonded_neighbours_Å": {"H102": "C114 1.26", "O105": "Si81 1.59", "Y112": "O98 2.14, O133 2.21, 10 C at 2.63 to 2.93", "C113": "H118 1.08, C117 1.38, C114 1.46, Y112 2.84", "C114": "H119 1.10, H102 1.26, C115 1.46, C113 1.46, Y112 2.93", "C115": "H120 1.08, C116 1.37, C114 1.46, Y112 2.90", "C116": "H121 1.08, C115 1.37, C117 1.45, Y112 2.77", "C117": "H122 1.08, C113 1.38, C116 1.45, Y112 2.73", "O133": "H135 0.98, H134 1.05, Y112 2.21", "H134": "O133 1.05"}, "hirshfeld_charges_e": {"H102": 0.06, "O105": -0.32, "C113": -0.04, "C114": -0.09, "C115": -0.04, "C116": -0.07, "C117": -0.07, "O133": -0.28, "H134": 0.1}, "gap_eV": {"r²SCAN+rVV10": 3.63, "HSE06-D3(BJ)": 4.39}, "dipole_e_Å": 0.66, "other_bonds_since_the_reactants": "O105–Y112 parted"}, {"state": "the path's end", "is": "a minimum", "energy_eV": -0.34, "lengths_Å": {"Y112–O133": 2.08, "H134–O105": 1.01, "H102–C114": 1.1, "O133–H134": 1.56, "O105–H102": 2.38, "Y112–C113": 2.91, "Y112–C114": 2.95, "Y112–C115": 2.89, "Y112–C116": 2.87, "Y112–C117": 2.89}, "bonded_neighbours_Å": {"H102": "C114 1.10", "O105": "H134 1.01, Si81 1.60", "Y112": "O133 2.08, O98 2.15, 10 C at 2.61 to 2.95", "C113": "H118 1.08, C117 1.36, C114 1.50, Y112 2.91", "C114": "H119 1.10, H102 1.10, C115 1.49, C113 1.50, Y112 2.95", "C115": "H120 1.08, C116 1.36, C114 1.49, Y112 2.89", "C116": "H121 1.08, C115 1.36, C117 1.46, Y112 2.87", "C117": "H122 1.08, C113 1.36, C116 1.46, Y112 2.89", "O133": "H135 0.97, Y112 2.08", "H134": "O105 1.01"}, "hirshfeld_charges_e": {"H102": 0.06, "O105": -0.31, "C113": -0.04, "C114": -0.06, "C115": -0.01, "C116": -0.04, "C117": -0.04, "O133": -0.39, "H134": 0.1}, "gap_eV": {"r²SCAN+rVV10": 3.01, "HSE06-D3(BJ)": 3.81}, "dipole_e_Å": 0.82, "other_bonds_since_the_reactants": "O105–Y112 parted"}, {"state": "the surface after the step", "is": "a minimum", "lengths_Å": {"Y112–O133": 2.06, "H134–O105": 1.0, "O133–H134": 1.64}, "stiff_vibrations_per_cm": [3073, 3674], "bonded_neighbours_Å": {"O105": "H134 1.00, Si81 1.59", "Y112": "O133 2.06, O98 2.17, O69 2.56, C125 2.62, C124 2.63, C126 2.63, C127 2.65, C123 2.66, Si74 2.97", "O133": "H135 0.97, Y112 2.06", "H134": "O105 1.00"}, "hirshfeld_charges_e": {"O105": -0.32, "O133": -0.4, "H134": 0.1}, "gap_eV": {"r²SCAN+rVV10": 4.25, "HSE06-D3(BJ)": 4.98}, "band_edges_from_the_vacuum_eV": {"r²SCAN+rVV10": {"highest_filled": -6.21, "lowest_empty": -1.97}, "HSE06-D3(BJ)": {"highest_filled": -6.67, "lowest_empty": -1.69}}, "dipole_e_Å": -0.05, "other_bonds_since_the_reactants": "O69–Y112 formed, and O105–Y112 parted"}, {"state": "the leaving gas", "is": "a molecule of C₅H₆", "lengths_Å": {"H102–C114": 1.1}, "bonded_neighbours_Å": {"H102": "C114 1.10", "C113": "H118 1.08, C117 1.35, C114 1.50", "C114": "H119 1.10, H102 1.10, C115 1.49, C113 1.50", "C115": "H120 1.08, C116 1.35, C114 1.49", "C116": "H121 1.08, C115 1.35, C117 1.46", "C117": "H122 1.08, C113 1.35, C116 1.46"}, "hirshfeld_charges_e": {"H102": 0.06, "C113": -0.05, "C114": -0.07, "C115": -0.05, "C116": -0.06, "C117": -0.06}, "homo_lumo_gap_eV": {"r²SCAN+rVV10": 4.14, "HSE06-D3(BJ)": 4.99}}]}, "structures": {"about": "Positions in Å of the reacting groups and the atoms that hold them, with the vacuum along +z. The slab is periodic in its plane, so two bonded atoms may be printed a cell apart. The minima and saddles are r²SCAN+rVV10's.", "the path's start": "Si81 5.10 12.32 12.77; H102 5.75 11.89 14.85; O105 4.99 11.70 14.29; Y112 1.33 10.63 15.89; C113 1.11 13.10 16.87; C114 2.47 12.98 16.47; C115 3.09 12.04 17.33; C116 2.12 11.57 18.25; C117 0.90 12.23 17.97; H118 0.38 13.77 16.44; H119 2.95 13.52 15.67; H120 4.12 11.72 17.29; H121 2.29 10.85 19.03; H122 -0.03 12.12 18.51; O133 3.42 9.73 15.36; H134 4.00 10.44 14.99; H135 3.72 8.93 14.90", "the saddle": "Si81 5.01 12.36 12.85; H102 4.13 12.37 15.38; O105 4.80 11.73 14.30; Y112 1.92 10.68 15.74; C113 2.38 13.35 16.60; C114 3.75 12.84 16.48; C115 3.87 11.85 17.55; C116 2.66 11.73 18.19; C117 1.73 12.67 17.60; H118 1.96 14.15 15.99; H119 4.54 13.60 16.41; H120 4.76 11.27 17.75; H121 2.43 11.05 19.01; H122 0.71 12.82 17.92; O133 3.84 9.68 15.26; H134 4.37 10.45 14.78; H135 4.22 8.86 14.89", "the path's end": "Si81 5.06 12.32 12.84; H102 3.14 12.87 15.34; O105 4.99 11.76 14.33; Y112 1.66 10.51 15.71; C113 1.49 13.20 16.80; C114 2.93 13.08 16.40; C115 3.48 12.05 17.34; C116 2.50 11.67 18.19; C117 1.27 12.39 17.86; H118 0.80 13.88 16.33; H119 3.44 14.05 16.54; H120 4.50 11.69 17.29; H121 2.59 10.95 18.99; H122 0.33 12.29 18.40; O133 3.57 9.83 15.26; H134 4.44 10.96 14.62; H135 4.04 9.04 14.94"}, "notes_on_the_results": {"doubts": ["This path's product lies 0.8 eV above the lowest that was found in r²SCAN+rVV10, so the rise to it is this path's alone, and the step's may be far lower."]}, "run_times": ["search for the lowest product with the learned potential PET-MAD and D3(BJ), 2 runs (135 to 143 atoms): 609 to 957 s each on 16 vCPUs (AMD EPYC).", "first guesses at the step's saddles with the learned potential PET-MAD and D3(BJ), 2 runs (135 to 143 atoms): 605 to 660 s each on 16 vCPUs (AMD EPYC).", "relaxations with a learned potential, and not DFT, 3 runs (124 to 135 atoms): 40 to 54 s each on one shared H100.", "checks of the proposed structures with the learned potential PET-MAD and D3(BJ), 3 runs (135 to 143 atoms): 74 to 475 s each on 8 vCPUs (AMD EPYC).", "search for the step's paths with the learned potential PET-MAD and D3(BJ) (135 atoms): 6,449 s on 16 vCPUs (AMD EPYC).", "searches for saddles and their ends with a learned potential, and not DFT, 3 runs (135 atoms): 6 to 341 s each on one shared H100.", "single points of a molecule or a capped cluster in HSE06-D3(BJ), ωB97M-V, r²SCAN+rVV10, in a triple-zeta basis, in PySCF, 4 runs (38 to 41 atoms): 422 to 516 s each on 32 vCPUs (AMD EPYC, Intel Xeon).", "single points of a molecule or a capped cluster in HSE06-D3(BJ), ωB97M-V, r²SCAN+rVV10, in a triple-zeta basis, in PySCF, 2 runs (3 to 11 atoms): 15 to 48 s each on 8 vCPUs (AMD EPYC, Intel Xeon).", "single points of a molecule or a capped cluster in HSE06-D3(BJ), ωB97M-V, r²SCAN+rVV10, in a triple-zeta basis, in PySCF (30 atoms): 397 s on 16 vCPUs (AMD EPYC)."]}